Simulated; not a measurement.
{"formula": "Zn3InAlSe6", "space_group": "R3", "property": "Seebeck coefficient against doping and temperature", "of": {"carriers": "electrons"}, "method": {"name": "Boltzmann equation at a constant relaxation time, on HSE06's bands with spin–orbit coupling, as our own script fitted them to its levels and r²SCAN's", "program": "The DFT code and BoltzTraP2 26.3.1", "known_error": "In our only tests with gaps over 1 eV in r²SCAN, on three oxides and TiCoSb, whose gaps reach 2.2 eV, it fell short of all 14 measured coefficients, typically by a third."}, "notes": ["BoltzTraP2 interpolated the bands from 104 k-points that symmetry leaves distinct, and misses further points near the edges by about 1 meV.", "Each mass is that of one parabolic band with as many electrons and the same conductivity or Seebeck coefficient.", "The values without an axis are for grains of all orientations side by side.", "While one sign of carrier conducts, the coefficient depends on how the relaxation time changes with energy, and not on its length. The second set of values has scattering in proportion to the density of states, which in doped crystals missed measurements by more, nearly always falling short, and sometimes had the wrong sign.", "The highest power factor is sought among the dopings of 10¹⁷ to 10²¹ per cm³ that give the coefficient the carriers' own sign, and leave the Fermi level within 0.5 eV of the gap.", "Doping only moves the Fermi level in the static crystal's bands, which is crude at 10²¹ per cm³. Phonon drag and polarons are left out, and whether the crystal can be so doped or so heated isn't calculated.", "The remaining notes are on the crystal's structure and ground state.", "The gap in r²SCAN+rVV10 is typically 20 to 30% too narrow, by our tests."], "caution": "Some of these results are doubtful; see the notes after them.", "structure": {"cell": {"a": 6.89, "c": 19.522}, "sites": [["Zn", "9b", 0.0061, 0.3109, 0], ["In", "3a", 0, 0, 0.5004], ["Al", "3a", 0, 0, 0.1647], ["Se", "3a", 0, 0, 0.2904], ["Se", "3a", 0, 0, 0.6331], ["Se", "3a", 0, 0, 0.9451], ["Se", "9b", 0.0075, 0.3601, 0.4586]], "relaxed_in": "r²SCAN+rVV10", "starting_structure": "a calculated one, made by putting other elements into a structure from the Materials Project or the Crystallography Open Database and relaxing it with the learned potential PET-OMat"}, "values": {"net_doping_per_cm3": [1e+18, 1e+19, 1e+20, 1e+21], "seebeck_coefficient_microvolt_per_K": {"300 K": [-276, -108, -28, null], "600 K": [-366, -181, -57, null], "900 K": [-423, -232, -88, null]}, "seebeck_coefficient_with_scattering_by_density_of_states_microvolt_per_K": {"300 K": [-225, -71, -7, null], "600 K": [-311, -130, -16, null], "900 K": [-362, -173, -29, null]}, "seebeck_coefficient_by_axis_microvolt_per_K": {"a": {"300 K": [-275, -108, -28, null], "600 K": [-366, -180, -56, null], "900 K": [-422, -231, -87, null]}, "c": {"300 K": [-276, -109, -29, null], "600 K": [-367, -182, -59, null], "900 K": [-424, -234, -90, null]}}, "conductivity_over_relaxation_time_1e18_per_ohm_m_s": {"300 K": [0.15, 1.4, 10, null], "600 K": [0.14, 1.3, 10, null], "900 K": [0.13, 1.2, 9.4, null]}, "conductivity_over_relaxation_time_by_axis_1e18_per_ohm_m_s": {"a": {"300 K": [0.14, 1.3, 9.6, null], "600 K": [0.13, 1.2, 9.3, null], "900 K": [0.12, 1.1, 8.6, null]}, "c": {"300 K": [0.17, 1.6, 12, null], "600 K": [0.15, 1.5, 12, null], "900 K": [0.14, 1.4, 11, null]}}, "fermi_level_above_the_conduction_band_bottom_eV": {"300 K": [-0.01, 0.08, 0.36, null], "600 K": [-0.09, 0.06, 0.35, null], "900 K": [-0.19, 0.01, 0.32, null]}, "conductivity_mass_in_electron_masses": {"300 K": [0.19, 0.2, 0.27, null], "600 K": [0.2, 0.21, 0.28, null], "900 K": [0.22, 0.23, 0.3, null]}, "seebeck_mass_in_electron_masses": {"300 K": [0.18, 0.18, 0.2, null], "600 K": [0.19, 0.19, 0.21, null], "900 K": [0.19, 0.2, 0.22, null]}, "highest_power_factor_over_relaxation_time_1e10_W_per_m_K2_s": {"300 K": 1.7, "600 K": 4.5, "900 K": 8.0}, "doping_at_that_power_factor_per_cm3": {"300 K": 6e+18, "600 K": 2e+19, "900 K": 4e+19}, "seebeck_coefficient_at_that_power_factor_microvolt_per_K": {"300 K": -137, "600 K": -139, "900 K": -140}, "gap_of_these_bands_eV": 2.26}, "ground_state": {"method": "r²SCAN+rVV10", "program": "dft", "energy_above_hull_meV_per_atom": 20, "magnetic_order": "none"}, "notes_on_the_results": {"notes": ["The bands are r²SCAN's, corrected by a fit to HSE06's own levels at 34 k-points. Near the edges the fit misses a point that is left out of it by about 1 meV, on average.", "The bands have a gap of 2.26 eV, against a gap of 1.82 eV in r²SCAN with spin–orbit coupling.", "Within 0.3 eV of their bottom, the conduction bands have minima at Γ (one valley).", "A null Seebeck coefficient at one doping is where the Fermi level would lie over 0.5 eV beyond the gap, which wasn't calculated."]}, "run_times": {"this_property": ["r²SCAN single point, 2 runs (11 atoms): 14 s (50 k-points) and 25 s (196 k-points) on 4 vCPUs (AMD EPYC).", "r²SCAN single point with band energies, 3 runs (11 atoms, 50 k-points): from 12 s (bands at 3 k-points) to 21 s (bands at 40 k-points) on 4 vCPUs (AMD EPYC), summing to 50 s.", "r²SCAN+SOC single point with band energies, 4 runs (11 atoms, 50 k-points): from 14 s (bands at 4 k-points) to 32 s (bands at 70 k-points) on 16 vCPUs (AMD EPYC), summing to 89 s.", "Gaussian-process model of a hybrid's correction to the bands, 3 runs: 1 to 2 s each on 4 vCPUs, summing to 4 s.", "HSE06+SOC single point with band energies, 2 runs (11 atoms, 16 k-points, light settings): 4.8 min (bands at 12 k-points) and 6.4 min (bands at 18 k-points) on 16 vCPUs (AMD EPYC).", "BoltzTraP2, band interpolation and Boltzmann transport (11 atoms, 14 bands, 104 irreducible k-points): 5 s on 4 vCPUs (Intel Xeon).", "BoltzTraP2, band interpolation and search for valleys (11 atoms, 14 bands, 104 irreducible k-points): 2 s on 4 vCPUs (Intel Xeon).", "Together these used 3.5 vCPU-hours."]}}